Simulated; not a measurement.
{"formula": "C12H17KO", "space_group": "P2_1", "property": "electric field gradients and quadrupole couplings", "method": {"name": "r²SCAN+rVV10", "program": "dft", "known_error": "In our tests on 74 crystals, 83 quadrupole couplings of various elements lay typically 10% from the measured ones, and within 25% four times in five, though small ones can be far off."}, "notes": ["The gradients are for atoms at rest. Vzz is the tensor's principal value of largest size. A coupling is the size of eQVzz/h, for the isotope's tabulated quadrupole moment Q (Stone, IAEA, INDC(NDS)-0833, 2021). A site's number counts its element's sites in the structure's order.", "Our tests had no ²H. Where water or a CH₃, NH₃ or NH₄ group turns, a measured coupling is an average, and can be far smaller.", "The remaining notes are on the crystal's structure and ground state.", "The gap in r²SCAN+rVV10 is typically 20 to 30% too narrow, by our tests."], "caution": "Some of these results are doubtful; see the notes after them.", "structure": {"cell": {"a": 9.259, "b": 6.406, "c": 9.865, "beta": 99.4}, "sites": [["K", "2a", 0.1676, 0.0271, 0.4856], ["H", "2a", 0.0272, 0.216, 0.7591], ["H", "2a", 0.0466, 0.0365, 0.8983], ["H", "2a", 0.037, 0.3549, 0.3215], ["H", "2a", 0.1066, 0.7046, 0.1316], ["H", "2a", 0.1182, 0.2217, 0.1096], ["H", "2a", 0.1551, 0.56, 0.7846], ["H", "2a", 0.2592, 0.1765, 0.2514], ["H", "2a", 0.2739, 0.3845, 0.1392], ["H", "2a", 0.2944, 0.8919, 0.8601], ["H", "2a", 0.3104, 0.6996, 0.9902], ["H", "2a", 0.298, 0.2378, 0.7521], ["H", "2a", 0.3127, 0.3072, 0.927], ["H", "2a", 0.357, 0.6836, 0.2618], ["H", "2a", 0.4565, 0.7431, 0.9001], ["H", "2a", 0.4585, 0.3625, 0.8365], ["H", "2a", 0.4838, 0.8111, 0.6896], ["H", "2a", 0.525, 0.8527, 0.4505], ["C", "2a", 0.032, 0.6108, 0.1822], ["C", "2a", 0.1171, 0.4455, 0.2754], ["C", "2a", 0.1961, 0.2977, 0.1897], ["C", "2a", 0.1968, 0.5128, 0.5315], ["C", "2a", 0.2204, 0.5441, 0.3929], ["C", "2a", 0.2734, 0.5709, 0.785], ["C", "2a", 0.2946, 0.6152, 0.6392], ["C", "2a", 0.3371, 0.7363, 0.8889], ["C", "2a", 0.3387, 0.664, 0.3673], ["C", "2a", 0.3393, 0.3564, 0.8279], ["C", "2a", 0.4099, 0.7348, 0.6079], ["C", "2a", 0.4343, 0.7593, 0.4727], ["O", "2a", 0.0925, 0.394, 0.5602]], "relaxed_in": "r²SCAN+rVV10", "starting_structure": "a measured one from the Crystallography Open Database"}, "values": {"sites": {"K": {"Vzz_1e21_V_per_m2": 3.67, "asymmetry": 0.43, "Vzz_axis": "at 89° to its shortest bond (to O)", "isotope": "39K", "quadrupole_coupling_size_MHz": 5.35, "highest_NQR_line_MHz": 2.75}, "H1": {"Vzz_1e21_V_per_m2": 2.66, "asymmetry": 0.02, "isotope": "2H", "quadrupole_coupling_size_MHz": 0.184, "highest_NQR_line_MHz": 0.139}, "H2": {"Vzz_1e21_V_per_m2": 2.8, "asymmetry": 0.03, "isotope": "2H", "quadrupole_coupling_size_MHz": 0.193, "highest_NQR_line_MHz": 0.146}, "H3": {"Vzz_1e21_V_per_m2": 2.65, "asymmetry": 0.04, "isotope": "2H", "quadrupole_coupling_size_MHz": 0.183, "highest_NQR_line_MHz": 0.139}, "H4": {"Vzz_1e21_V_per_m2": 2.79, "asymmetry": 0.03, "isotope": "2H", "quadrupole_coupling_size_MHz": 0.193, "highest_NQR_line_MHz": 0.146}, "H5": {"Vzz_1e21_V_per_m2": 2.79, "asymmetry": 0.02, "isotope": "2H", "quadrupole_coupling_size_MHz": 0.193, "highest_NQR_line_MHz": 0.146}, "H6": {"Vzz_1e21_V_per_m2": 2.69, "asymmetry": 0.02, "isotope": "2H", "quadrupole_coupling_size_MHz": 0.186, "highest_NQR_line_MHz": 0.14}, "H7": {"Vzz_1e21_V_per_m2": 2.8, "asymmetry": 0.04, "isotope": "2H", "quadrupole_coupling_size_MHz": 0.193, "highest_NQR_line_MHz": 0.147}, "H8": {"Vzz_1e21_V_per_m2": 2.8, "asymmetry": 0.03, "isotope": "2H", "quadrupole_coupling_size_MHz": 0.193, "highest_NQR_line_MHz": 0.146}, "H9": {"Vzz_1e21_V_per_m2": 2.81, "asymmetry": 0.02, "isotope": "2H", "quadrupole_coupling_size_MHz": 0.194, "highest_NQR_line_MHz": 0.147}, "H10": {"Vzz_1e21_V_per_m2": 2.83, "asymmetry": 0.02, "isotope": "2H", "quadrupole_coupling_size_MHz": 0.195, "highest_NQR_line_MHz": 0.148}, "H11": {"Vzz_1e21_V_per_m2": 2.89, "asymmetry": 0.02, "isotope": "2H", "quadrupole_coupling_size_MHz": 0.199, "highest_NQR_line_MHz": 0.151}, "H12": {"Vzz_1e21_V_per_m2": 2.82, "asymmetry": 0.02, "isotope": "2H", "quadrupole_coupling_size_MHz": 0.195, "highest_NQR_line_MHz": 0.147}, "H13": {"Vzz_1e21_V_per_m2": 2.87, "asymmetry": 0.07, "isotope": "2H", "quadrupole_coupling_size_MHz": 0.199, "highest_NQR_line_MHz": 0.152}, "H14": {"Vzz_1e21_V_per_m2": 2.8, "asymmetry": 0.02, "isotope": "2H", "quadrupole_coupling_size_MHz": 0.194, "highest_NQR_line_MHz": 0.146}, "H15": {"Vzz_1e21_V_per_m2": 2.8, "asymmetry": 0.03, "isotope": "2H", "quadrupole_coupling_size_MHz": 0.194, "highest_NQR_line_MHz": 0.146}, "H16": {"Vzz_1e21_V_per_m2": 2.89, "asymmetry": 0.06, "isotope": "2H", "quadrupole_coupling_size_MHz": 0.2, "highest_NQR_line_MHz": 0.153}, "H17": {"Vzz_1e21_V_per_m2": 2.89, "asymmetry": 0.08, "isotope": "2H", "quadrupole_coupling_size_MHz": 0.2, "highest_NQR_line_MHz": 0.154}, "C1": {"Vzz_1e21_V_per_m2": 0.7, "asymmetry": 0.88}, "C2": {"Vzz_1e21_V_per_m2": -0.67, "asymmetry": 0.42}, "C3": {"Vzz_1e21_V_per_m2": 0.35, "asymmetry": 0.94}, "C4": {"Vzz_1e21_V_per_m2": 2.74, "asymmetry": 0.78}, "C5": {"Vzz_1e21_V_per_m2": 1.76, "asymmetry": 0.51}, "C6": {"Vzz_1e21_V_per_m2": -0.7, "asymmetry": 0.16}, "C7": {"Vzz_1e21_V_per_m2": 1.97, "asymmetry": 0.4}, "C8": {"Vzz_1e21_V_per_m2": 0.3, "asymmetry": 0.25}, "C9": {"Vzz_1e21_V_per_m2": 2.57, "asymmetry": 0.35}, "C10": {"Vzz_1e21_V_per_m2": 0.51, "asymmetry": 0.09}, "C11": {"Vzz_1e21_V_per_m2": 2.65, "asymmetry": 0.19}, "C12": {"Vzz_1e21_V_per_m2": 2.0, "asymmetry": 0.04}, "O": {"Vzz_1e21_V_per_m2": 12.9, "asymmetry": 0.89, "isotope": "17O", "quadrupole_coupling_size_MHz": 8.0, "highest_NQR_line_MHz": 2.15}}}, "ground_state": {"method": "r²SCAN+rVV10", "program": "dft", "energy_above_hull_meV_per_atom": 79, "magnetic_order": "none"}, "notes_on_the_results": {"notes": ["Where the asymmetry is near 1, Vzz's sign and axis say little.", "The remaining notes are on the crystal's structure and ground state.", "Its volume ends 7% smaller than in the measured structure from which it began. The calculation leaves out thermal and zero-point expansion."]}, "run_times": {"this_property": ["r²SCAN+rVV10 single point with electric field gradients (62 atoms, 72 k-points): 22 s on 16 vCPUs (AMD EPYC)."]}}